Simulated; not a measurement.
{"formula": "SrRhPdBi2", "space_group": "P2_1/m", "property": "orbital make-up of the electronic states", "method": {"name": "r²SCAN+rVV10, with Löwdin's projections of the states", "program": "our DFT code", "known_error": "In our tests on 61 crystals, our DFT code and VASP agreed within 0.05 eV on a centre and 1 point on a share nine times in ten, but another choice of orbitals often changes a share by 10 to 60% of itself, and typically moves a centre by 0.1 eV, or by 0.3 for an early metal's d and 0.7 for a metal's p."}, "notes": ["Our DFT code projects the states on free atoms' orbitals, made orthogonal by Löwdin's method, and our own script averages over energy, so counts and shares are approximate.", "A shell's centre is the mean energy of the middle 80% of its filled states, over all its element's atoms, and its marks are the means around their 10% and 90% points. Its count includes its share of the bonds, so a formally empty shell has one too.", "Energies are from the Fermi level, and states are counted down to −12 eV, or −17 for Bi 6s and Bi 6p. A shell may have gaps between its marks, so its centre is a mean and needn't be a level. Weight in a distant band can pull a mark far out, and the centre too.", "Densities of states are of both spins, and are converged to about 5%, except beside narrow peaks and in dips. Those at the Fermi level are averaged over about 0.1 eV, so beside a steep edge they take in its tail.", "The rest of the states lies in shells that aren't named, such as most elements' outer s, or in no orbital, as between the atoms. Most metals' empty p shells aren't projected on, so their neighbours' counts and shares take in part of that weight.", "The empty d shell of Sr is projected on for the shares, and not for the counts.", "The d shell of Sr is wide enough to take in part of the neighbours' states, so its weight at the Fermi level can be too high.", "These states are calculated without spin–orbit coupling, which would split Bi 6p."], "structure": {"cell": {"a": 4.884, "b": 4.805, "c": 10.399, "beta": 92.03}, "sites": [["Sr", "2e", 0.2389, 0.25, 0.2438], ["Rh", "2e", 0.2615, 0.25, 0.6195], ["Pd", "2e", 0.8107, 0.25, 0.0013], ["Bi", "2e", 0.2924, 0.25, 0.8751], ["Bi", "2e", 0.7526, 0.25, 0.5015]], "relaxed_in": "r²SCAN+rVV10", "starting_structure": "a calculated one from the Open Quantum Materials Database"}, "values": {"filled_shells": {"Rh 4d": {"electrons_per_atom": 8.6, "centre_eV": -2.26, "lower_mark_eV": -4.0, "upper_mark_eV": -0.9}, "Pd 4d": {"electrons_per_atom": 9.5, "centre_eV": -2.98, "lower_mark_eV": -4.3, "upper_mark_eV": -1.6}, "Bi 6s": {"electrons_per_atom": 1.7, "centre_eV": -11.38, "lower_mark_eV": -12.2, "upper_mark_eV": -6.6}, "Bi 6p": {"electrons_per_atom": 3.5, "centre_eV": -3.21, "lower_mark_eV": -5.0, "upper_mark_eV": -0.6}}, "states_at_the_fermi_level_per_eV_per_atom": 0.57, "mean_states_per_eV_per_atom_in_ranges_from_the_fermi_level": {"−1.5 to 0 eV": 0.67, "−0.3 to 0 eV": 0.55, "0 to 0.3 eV": 0.54, "0 to 1.5 eV": 0.39}, "shares_at_the_fermi_level_percent": {"Bi 6p": 37, "Rh 4d": 26, "Sr 4d": 14, "Pd 4d": 12, "Bi 6s": 5, "the rest": 7}, "states_at_the_fermi_level_per_eV_per_atom_of_its_element": {"Sr 4d": 0.4, "Rh 4d": 0.75, "Pd 4d": 0.33, "Bi 6s": 0.066, "Bi 6p": 0.53}}, "ground_state": {"method": "r²SCAN+rVV10", "program": "our DFT code", "energy_above_hull_meV_per_atom": 18, "magnetic_order": "none"}, "notes_on_the_results": {"notes": ["Within 1.5 eV of the Fermi level the density of states, per eV and atom and averaged over about 0.1 eV, is highest (0.89) at −1.30 eV. Within 1.5 eV of the Fermi level it is lowest (0.25) at +1.25 eV."]}, "run_times": {"this_property": ["Our DFT code, r²SCAN+rVV10 single point with density of states, 2 runs (10 atoms, 224 k-points, 1,372-point k-mesh for the density of states): 53 to 54 s each on 16 vCPUs (AMD EPYC).", "Of these, the runs added for the analysis of the shells (methods run: r²SCAN+rVV10) used 14 vCPU-minutes.", "Of these, the runs added for the analysis of the Fermi level (methods run: r²SCAN+rVV10) used 14 vCPU-minutes.", "A calculation may also rest on runs that weren't added for it."]}}